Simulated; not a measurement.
{"material": "AuCu on α-Ga₂O₃(11-20)", "family": "contacts to zinc oxide and gallium oxide", "design": {"semiconductor": "alpha-Ga2O3", "face": "(11-20)", "contact": "AuCu"}, "name": "AuCu on α-Ga₂O₃(11-20)", "semiconductor": "alpha-Ga2O3", "semiconductor_face": "(11-20)", "contact": "AuCu", "contact_structure": "relaxed from COD 9004223", "contact_space_group": "P4/mmm", "spin": "none, so any magnetic order is left out", "terminating_element": null, "segregated_element": null, "method": "Periodic cells of alternating semiconductor and contact, each with two interfaces and its own orientation of the contact, which takes the strain. The learned potential PET-MAD chose each cell's endings and arrangement. Our DFT code then relaxed all but the semiconductor's middle in r²SCAN (PAW, 480 eV). A barrier joins r²SCAN's Fermi level to the bulk's HSE06 band edges through the electrostatic potential in that middle, with spin–orbit coupling in the valence edge. It and the interface energy are means of the cell's two interfaces. The interface energy is against the bulk semiconductor and the strained contact, whose strain energy is the learned potential's, at the chemical potentials given, which are in the middle of any range that is left free, and against the pure element for any added atoms. That with no reservoir has each cell at the potentials that favour it least, of those that the two crystals allow. A relaxation has settled once its forces are under 0.12 eV/Å and the next step promises under 0.03 eV, or once they are under 0.35 eV/Å and two steps have gained under 0.03 eV.", "check_against_measurements": {"summary": "This method failed its comparison with measurements on such contacts. Against published electron barriers of 28 contacts on ZnO and β-Ga₂O₃, it was 0.57 eV off (root mean square), and 0.28 eV too low on average. The difference between two contacts was 0.75 eV off, which is worse than the 0.25 eV of predicting none, as it makes barriers vary with the metal far more than measured ones do. Compounds and interface energies are unchecked. That comparison came before the search was made to favour stoichiometric faces, and a rerun of most of its cases was still worse than predicting none. The calculated gaps of ZnO and β-Ga₂O₃ are only 2.50 and 4.19 eV, against a measured 3.35 (as quoted in Allen's thesis, University of Canterbury, 2008) and 4.88 (as quoted by Mock et al., Physical Review B 96, 245205, 2017), so hole barriers are probably too low. So these values are this method's, and aren't known to be a real contact's.", "properties": {}}, "notes": ["with one cell, the barrier is that of the arrangement found, and another search could give a different one", "every interface is clean and at 0 K; the search lets the outer 3 to 4 Å of each crystal mix, which for a reactive metal can take up most or all of the contact, as that may be only 11 Å thick", "the search is short and can miss the lowest arrangement, and the barriers have no image lowering or band bending", "the k-mesh is shifted to leave out the zone's centre, so states at a band's very edge aren't sampled; a negative barrier means that the Fermi level lies in the band, and its size is rough", "VASP supplied the band edges' small steps from the k-mesh to the true extrema, and the spin–orbit shift", "in choosing the cells, any more or less O than a stoichiometric face has was priced at whichever end of the semiconductor's range of chemical potentials favours it least"], "electron_barrier_eV": 1.05, "hole_barrier_eV": 3.58, "hse06_band_gap_eV": 4.62, "interface_energy_J_per_m2": 1.72, "interface_energy_with_no_reservoir_J_per_m2": 1.72, "values_are": "means over the cells", "cells_without_a_result": 0, "barrier_standard_error_eV": 0.27, "barrier_standard_error_is": "from the 0.27 eV by which such a contact's cells usually scatter", "chemical_potentials_against_the_elements_eV": {"Ga": -2.59, "O": -1.72, "Au": -0.06, "Cu": -0.06}, "cells": [{"contact_face": "(101)", "contact_strains_percent": [-0.3, -1.0], "area_angstrom2": 38.7, "formula": "Au18Cu18Ga40O60", "electron_barrier_eV": 1.05, "hole_barrier_eV": 3.58, "interface_energy_J_per_m2": 1.72, "k_mesh": [6, 4, 1], "largest_force_eV_per_angstrom": 0.118, "relaxation_settled": true, "thickest_mixed_layer_angstrom": 0.0, "contact_atoms": 36, "contact_atoms_over_3.6_angstrom_from_the_semiconductors": 24, "structure_from_the_learned_potential": {"lattice_angstrom": [[5.325, 0.0, 0.0], [0.659, 7.264, 0.0], [1.404, -0.802, 39.226]], "species": ["Au", "Au", "Cu", "Au", "Cu", "Cu", "Au", "Cu", "Cu", "Cu", "Au", "Au", "O", "O", "O", "Ga", "Ga", "Ga", "Ga", "O", "O", "O", "O", "O", "O", "Ga", "Ga", "Ga", "Ga", "O", "O", "O", "O", "O", "O", "Ga", "Ga", "Ga", "Ga", "O", "O", "O", "O", "O", "O", "Ga", "Ga", "Ga", "Ga", "O", "O", "O", "O", "O", "O", "Ga", "Ga", "Ga", "Ga", "O", "O", "O", "O", "O", "O", "Ga", "Ga", "Ga", "Ga", "O", "O", "O", "O", "O", "O", "Ga", "Ga", "Ga", "Ga", "O", "O", "O", "O", "O", "O", "Ga", "Ga", "Ga", "Ga", "O", "O", "O", "O", "O", "O", "Ga", "Ga", "Ga", "Ga", "O", "O", "O", "O", "O", "O", "Ga", "Ga", "Ga", "Ga", "O", "O", "O", "Au", "Au", "Cu", "Cu", "Cu", "Au", "Cu", "Cu", "Cu", "Au", "Au", "Au", "Au", "Au", "Au", "Cu", "Cu", "Cu", "Au", "Au", "Au", "Cu", "Cu", "Cu"], "cartesian_positions_angstrom": [[4.945, 6.598, -16.282], [2.737, 1.746, -16.282], [2.261, 6.624, -16.214], [1.193, 4.162, -16.27], [3.878, 4.137, -16.211], [5.4, 1.75, -16.183], [3.163, 5.444, -14.081], [0.504, 5.455, -14.063], [3.61, 0.603, -14.022], [2.079, 3.026, -14.02], [0.939, 0.624, -13.912], [4.747, 3.01, -13.906], [5.823, 5.445, -12.128], [3.462, 0.64, -12.008], [2.195, 2.985, -12.004], [1.663, 1.062, -11.305], [4.005, 2.571, -11.32], [1.884, 4.668, -11.157], [4.437, 6.224, -11.159], [2.462, 6.516, -10.539], [3.858, 4.379, -10.542], [5.491, 1.814, -10.386], [2.83, 1.815, -9.755], [1.175, 4.324, -9.457], [5.143, 6.569, -9.458], [1.378, 2.562, -8.724], [4.281, 1.07, -8.724], [4.624, 4.668, -8.719], [1.692, 6.227, -8.718], [0.886, 0.736, -8.014], [4.772, 2.895, -8.014], [3.158, 5.447, -7.785], [5.821, 5.447, -7.223], [2.128, 2.922, -7.007], [3.529, 0.708, -7.008], [1.962, 4.68, -6.226], [4.354, 6.215, -6.228], [1.638, 1.052, -6.227], [4.018, 2.579, -6.228], [3.869, 4.349, -5.499], [2.447, 6.546, -5.499], [5.49, 1.816, -5.276], [2.828, 1.815, -4.735], [1.201, 4.342, -4.507], [5.114, 6.553, -4.508], [1.357, 2.582, -3.738], [4.298, 1.05, -3.738], [4.627, 4.682, -3.738], [1.687, 6.214, -3.738], [0.873, 0.713, -2.982], [4.781, 2.919, -2.982], [3.157, 5.448, -2.76], [5.819, 5.448, -2.225], [3.536, 0.713, -2.003], [2.119, 2.919, -2.003], [4.349, 6.214, -1.246], [1.965, 4.682, -1.246], [1.635, 1.05, -1.246], [4.019, 2.582, -1.246], [3.865, 4.345, -0.489], [2.449, 6.551, -0.489], [5.49, 1.816, -0.267], [2.827, 1.816, 0.267], [1.203, 4.345, 0.489], [5.111, 6.551, 0.489], [1.357, 2.582, 1.246], [4.298, 1.05, 1.246], [4.627, 4.682, 1.246], [1.687, 6.214, 1.246], [0.873, 0.713, 2.003], [4.781, 2.919, 2.003], [3.157, 5.448, 2.225], [0.494, 5.448, 2.76], [3.536, 0.713, 2.982], [2.119, 2.919, 2.982], [4.349, 6.214, 3.738], [1.965, 4.682, 3.738], [1.635, 1.05, 3.738], [4.019, 2.582, 3.738], [3.863, 4.342, 4.508], [2.451, 6.553, 4.508], [5.49, 1.816, 4.735], [2.827, 1.816, 5.276], [1.204, 4.349, 5.499], [5.108, 6.547, 5.499], [1.354, 2.58, 6.227], [4.3, 1.053, 6.229], [1.689, 6.216, 6.227], [4.622, 4.68, 6.228], [0.866, 0.709, 7.007], [4.786, 2.923, 7.007], [3.156, 5.448, 7.223], [5.818, 5.447, 7.786], [2.107, 2.896, 8.013], [3.544, 0.736, 8.013], [4.352, 6.227, 8.718], [1.614, 1.069, 8.724], [1.959, 4.67, 8.72], [4.036, 2.563, 8.724], [3.834, 4.326, 9.457], [2.476, 6.57, 9.458], [0.163, 1.816, 9.754], [2.825, 1.816, 10.384], [1.19, 4.379, 10.541], [5.121, 6.519, 10.539], [1.766, 6.227, 11.159], [4.541, 4.671, 11.158], [1.331, 2.569, 11.308], [4.314, 1.062, 11.315], [0.797, 0.647, 12.005], [4.853, 2.988, 12.004], [3.156, 5.453, 12.125], [2.066, 3.004, 13.904], [3.579, 0.615, 13.901], [0.92, 0.599, 14.018], [4.72, 3.019, 14.018], [3.153, 5.438, 14.059], [5.817, 5.441, 14.068], [2.836, 1.818, 16.176], [1.312, 4.207, 16.205], [5.021, 6.692, 16.203], [2.384, 6.669, 16.269], [3.959, 4.233, 16.274], [0.179, 1.82, 16.28], [3.713, 0.676, 18.454], [0.608, 5.514, 18.445], [2.17, 3.092, 18.458], [1.046, 0.669, 18.529], [3.265, 5.513, 18.525], [4.825, 3.093, 18.537], [2.781, 6.916, 20.759], [4.345, 4.494, 20.773], [0.578, 2.069, 20.763], [5.445, 6.916, 20.685], [1.683, 4.494, 20.697], [3.24, 2.076, 20.694]]}, "structure_relaxed_in_r2scan": {"lattice_angstrom": [[5.325, 0.0, 0.0], [0.659, 7.264, 0.0], [1.534, -0.71, 39.176]], "species": ["Au", "Au", "Cu", "Au", "Cu", "Cu", "Au", "Cu", "Cu", "Cu", "Au", "Au", "O", "O", "O", "Ga", "Ga", "Ga", "Ga", "O", "O", "O", "O", "O", "O", "Ga", "Ga", "Ga", "Ga", "O", "O", "O", "O", "O", "O", "Ga", "Ga", "Ga", "Ga", "O", "O", "O", "O", "O", "O", "Ga", "Ga", "Ga", "Ga", "O", "O", "O", "O", "O", "O", "Ga", "Ga", "Ga", "Ga", "O", "O", "O", "O", "O", "O", "Ga", "Ga", "Ga", "Ga", "O", "O", "O", "O", "O", "O", "Ga", "Ga", "Ga", "Ga", "O", "O", "O", "O", "O", "O", "Ga", "Ga", "Ga", "Ga", "O", "O", "O", "O", "O", "O", "Ga", "Ga", "Ga", "Ga", "O", "O", "O", "O", "O", "O", "Ga", "Ga", "Ga", "Ga", "O", "O", "O", "Au", "Au", "Cu", "Cu", "Cu", "Au", "Cu", "Cu", "Cu", "Au", "Au", "Au", "Au", "Au", "Au", "Cu", "Cu", "Cu", "Au", "Au", "Au", "Cu", "Cu", "Cu"], "cartesian_positions_angstrom": [[4.911, 6.573, -16.253], [2.706, 1.721, -16.257], [2.225, 6.604, -16.185], [1.166, 4.142, -16.237], [3.849, 4.105, -16.189], [5.369, 1.726, -16.176], [3.18, 5.449, -14.058], [0.527, 5.471, -14.022], [3.628, 0.603, -13.996], [2.104, 3.04, -13.998], [0.956, 0.634, -13.898], [4.771, 3.019, -13.897], [5.842, 5.45, -12.085], [3.477, 0.652, -11.964], [2.207, 2.964, -11.96], [1.685, 1.086, -11.28], [4.058, 2.579, -11.385], [1.9, 4.654, -11.145], [4.448, 6.233, -11.152], [2.463, 6.518, -10.518], [3.869, 4.382, -10.53], [5.489, 1.816, -10.328], [2.817, 1.815, -9.697], [1.184, 4.331, -9.428], [5.141, 6.568, -9.429], [1.371, 2.559, -8.719], [4.279, 1.083, -8.738], [4.622, 4.67, -8.733], [1.696, 6.232, -8.728], [0.875, 0.726, -7.978], [4.772, 2.91, -7.985], [3.16, 5.449, -7.759], [5.822, 5.449, -7.198], [2.12, 2.92, -6.978], [3.535, 0.717, -6.985], [1.963, 4.684, -6.229], [4.356, 6.217, -6.233], [1.64, 1.052, -6.229], [4.017, 2.58, -6.23], [3.865, 4.344, -5.479], [2.452, 6.552, -5.478], [5.49, 1.816, -5.256], [2.828, 1.816, -4.712], [1.203, 4.345, -4.491], [5.112, 6.552, -4.492], [1.357, 2.582, -3.738], [4.298, 1.05, -3.738], [4.627, 4.682, -3.738], [1.687, 6.214, -3.738], [0.873, 0.713, -2.982], [4.781, 2.919, -2.982], [3.157, 5.448, -2.76], [5.819, 5.448, -2.225], [3.536, 0.713, -2.003], [2.119, 2.919, -2.003], [4.349, 6.214, -1.246], [1.965, 4.682, -1.246], [1.635, 1.05, -1.246], [4.019, 2.582, -1.246], [3.865, 4.345, -0.489], [2.449, 6.551, -0.489], [5.49, 1.816, -0.267], [2.827, 1.816, 0.267], [1.203, 4.345, 0.489], [5.111, 6.551, 0.489], [1.357, 2.582, 1.246], [4.298, 1.05, 1.246], [4.627, 4.682, 1.246], [1.687, 6.214, 1.246], [0.873, 0.713, 2.003], [4.781, 2.919, 2.003], [3.157, 5.448, 2.225], [0.494, 5.448, 2.76], [3.536, 0.713, 2.982], [2.119, 2.919, 2.982], [4.349, 6.214, 3.738], [1.965, 4.682, 3.738], [1.635, 1.05, 3.738], [4.019, 2.582, 3.738], [3.864, 4.344, 4.492], [2.449, 6.551, 4.491], [5.489, 1.816, 4.713], [2.827, 1.815, 5.255], [1.2, 4.344, 5.478], [5.111, 6.55, 5.48], [1.353, 2.579, 6.229], [4.299, 1.051, 6.23], [1.689, 6.211, 6.23], [4.62, 4.678, 6.233], [0.87, 0.712, 6.98], [4.783, 2.913, 6.985], [3.154, 5.445, 7.198], [5.816, 5.444, 7.76], [2.113, 2.905, 7.98], [3.543, 0.719, 7.985], [4.353, 6.223, 8.733], [1.62, 1.072, 8.721], [1.955, 4.662, 8.73], [4.036, 2.548, 8.736], [3.836, 4.325, 9.43], [2.467, 6.563, 9.429], [0.171, 1.814, 9.7], [2.826, 1.813, 10.327], [1.187, 4.374, 10.52], [5.107, 6.509, 10.53], [1.753, 6.237, 11.146], [4.53, 4.658, 11.154], [1.313, 2.544, 11.291], [4.267, 1.052, 11.373], [0.787, 0.661, 11.963], [4.84, 2.973, 11.965], [3.135, 5.44, 12.087], [2.052, 2.997, 13.892], [3.558, 0.613, 13.896], [0.902, 0.591, 14.001], [4.708, 3.025, 13.998], [3.132, 5.432, 14.024], [5.799, 5.442, 14.055], [2.828, 1.821, 16.174], [1.312, 4.203, 16.181], [5.009, 6.704, 16.188], [2.371, 6.668, 16.249], [3.955, 4.239, 16.251], [0.168, 1.824, 16.266], [3.702, 0.675, 18.436], [0.595, 5.511, 18.412], [2.151, 3.093, 18.435], [1.035, 0.664, 18.521], [3.256, 5.507, 18.513], [4.807, 3.097, 18.529], [2.847, 6.959, 20.74], [4.407, 4.543, 20.762], [0.636, 2.114, 20.741], [5.508, 6.955, 20.655], [1.74, 4.54, 20.67], [3.296, 2.122, 20.666]]}}], "run_times": ["structure search with the learned potential PET-MAD (136 atoms): 859 s on 16 vCPUs (AMD EPYC).", "r²SCAN relaxation in our DFT code (136 atoms): 196 s on 16 vCPUs (AMD EPYC).", "r²SCAN single point in our DFT code (136 atoms): 767 s on 16 vCPUs (AMD EPYC)."]}